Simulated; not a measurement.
{"subject": "Diffusion of Ni along the Σ27 (115)[1-10] symmetric tilt boundary of Cu (fcc)", "series": ["Solutes and the host's own atoms diffusing along the Σ27 (115)[1-10] symmetric tilt boundary of Cu (fcc), in which the moving element changes", "Diffusion of Ni along grain boundaries of Cu (fcc), in which the boundary changes", "Diffusion of Ni along the Σ27 (115)[1-10] symmetric tilt boundary of metals, in which the host changes"], "method": "Plane-wave PAW r²SCAN, at a cutoff of 480 eV, with no spin–orbit coupling, zero-point energy, tunnelling or entropy. The periodic cell has 216 sites and one defect, 7.6 Å from its images. Its size is fixed, as are the atoms at its second boundary, 12.5 Å away. The perfect crystal's cell has 108 sites, and meshes that are about as dense. A learned potential proposed the defect's forms and the hops between them, some of several atoms at once, within about 4.5 Å of the boundary. An optimiser of ours then relaxed on r²SCAN's forces the forms that might be lowest, and the forms and saddles of the lowest routes, aiming at 0.03 eV/Å, on 3 k-points and with a Gaussian smearing of 0.25 eV. It passed by those of the host's hops that the potential, corrected by the case's DFT results, put about 0.3 eV or more under their route's top. Hops in which atoms pass from site to site in a ring round the cell were left out. Each relaxed hop was traced from end to end, in steps that move no atom by more than about 1 Å, so a short one may have no points but its ends and its top. No frequencies were calculated. Each energy is a single point on 24 k-points, with a search for lower electronic states, extrapolated from a smearing of 0.15 eV. There the program solves a few k-points and interpolates to the rest, and the search's trials take a coarser mesh. The other methods are such single points on r²SCAN's deciding structures, on 24 k-points, scaled to their own volume of Cu: PBEsol (360 eV, lengths × 0.9964) and RPBE (360 eV, lengths × 1.0269). Lengths, charges and moments are r²SCAN's. A route is a chain of hops that carries Ni on without end, at least partly along the named direction, and its migration barrier is its highest point over that defect's lowest form. A guest and its vacancy or extra atom travel together, within about half the cell's width, so routes on which they part are left out. Each activation energy counts from the lowest state in its own cell, so where the boundary binds the mover it can have a higher one than the crystal and still carry more. An activation energy adds the cost of forming that defect from the lowest state of Ni in the same cell, with the host's atoms taken from or given to the perfect crystal.", "known_errors": "In random cases without a gap, a second search, twice as hard and on another potential, changed the easiest direction's value by 0.03 eV on average (2% of the mean value), and by over 0.1 eV in 4 of 32, and the other direction's by 0.02 eV on average (1% of the mean value), and by over 0.1 eV in 3 of 32. In tests, mostly of metals' grain boundaries, a new search in a cell of about twice the area changed the easiest direction's value by 0.15 eV on average (8% of the mean value), and by over 0.1 eV in 7 of 12, and the other direction's by 0.13 eV on average (6% of the mean value), and by over 0.1 eV in 3 of 11. One ordered boundary or interface at 0 K isn't a real one, which is more disordered and has many routes.", "lab_check": "This sort missed its lab check, of activation energies in metals. Differences between guests in one metal were off by 0.41 eV, or 148% of their measured size. Differences between metals' self-diffusion were off by 0.50 eV, or 54% of their measured size. Most guests' measurements are of the triple product, which includes segregation, and were compared with the route's top over the guest in the perfect crystal. The median of three of our higher-energy boundaries stood for a polycrystal. Each was taken in its easiest direction, though a real polycrystal needs the harder ones too.", "clean_boundary": {"method": "r²SCAN", "crystal": "fcc", "sigma": 27, "disorientation_deg": 31.59, "energy_J_m2": 0.767, "excess_volume_A": 0.1, "work_of_separation_J_m2": 3.08, "roomiest_hole_radius_A": 1.9, "roomiest_hole_radius_in_the_bulk_A": 1.79, "repeat_in_coincidence_cells": 2, "found_by": "A search of 4,129 trials on interatomic potentials, ranked by the learned PET-MAD, varied the grains' slide, the boundary's number of atoms and its repeat, at the crystal's composition. r²SCAN relaxed the lowest candidates, and this is the lowest of those that ended soundly, or the simplest that ties with it. Another form lies within 3% of its energy."}, "doubts": ["Some of these results are doubtful; see the notes after them."], "in_the_perfect_crystal": [{"defect": "Ni on a site", "searched": {"PET-MAD": {"starts": 5, "forms": 1}, "r²SCAN": {"forms": 1}}, "forms": [{"form": "A", "Ni": {"neighbours_A": {"Cu": [2.51, 2.51, 2.51, 2.51, 2.52, 2.52, 2.52, 2.52, 2.52, 2.52, 2.52, 2.52]}, "next_atom_beyond_those_A": 3.57, "Voronoi_volume_A3": 11.3, "from_the_nearest_Cu_site_A": 0.0, "Bader_charge_e": -0.08, "moment_muB": -0.0}, "over_the_lowest_form_eV": {"r²SCAN": 0.0}}], "lowest_form_over_the_lowest_state_of_Ni_here_eV": {"r²SCAN": 0.0, "PBEsol": 0.0, "RPBE": 0.0}}, {"defect": "Ni in place of Cu, with one Cu vacancy", "searched": {"PET-MAD": {"starts": 20, "forms": 6, "paths": 10}, "r²SCAN": {"forms": 6, "paths": 2}}, "forms": [{"form": "A", "Ni": {"neighbours_A": {"Cu": [2.51, 2.51, 2.51, 2.51, 2.51, 2.51, 2.51, 2.51, 2.52, 2.52, 2.52, 2.52]}, "next_atom_beyond_those_A": 3.57, "Voronoi_volume_A3": 11.2, "from_the_nearest_Cu_site_A": 0.01, "Bader_charge_e": -0.09, "moment_muB": 0.0}, "emptiest_Cu_site_before_it_was_emptied": {"neighbours_A": {"Cu": [2.53, 2.53, 2.53, 2.53, 2.53, 2.53, 2.53, 2.53, 2.53, 2.53, 2.53, 2.53]}, "next_atom_beyond_those_A": 3.58, "Voronoi_volume_A3": 11.4}, "nearest_atom_to_that_site_now_A": 2.49, "Ni_to_that_A": 3.57, "over_the_lowest_form_eV": {"r²SCAN": 0.0}}, {"form": "B", "Ni": {"neighbours_A": {"Cu": [2.51, 2.51, 2.51, 2.51, 2.51, 2.51, 2.52, 2.52, 2.52, 2.52, 2.52, 2.54]}, "next_atom_beyond_those_A": 3.57, "Voronoi_volume_A3": 11.3, "from_the_nearest_Cu_site_A": 0.0, "Bader_charge_e": -0.08, "moment_muB": 0.0}, "emptiest_Cu_site_before_it_was_emptied": {"neighbours_A": {"Cu": [2.53, 2.53, 2.53, 2.53, 2.53, 2.53, 2.53, 2.53, 2.53, 2.53, 2.53, 2.53]}, "next_atom_beyond_those_A": 3.58, "Voronoi_volume_A3": 11.4}, "nearest_atom_to_that_site_now_A": 2.49, "Ni_to_that_A": 5.06, "over_the_lowest_form_eV": {"r²SCAN": 0.04}}, {"form": "C", "Ni": {"neighbours_A": {"Cu": [2.49, 2.49, 2.49, 2.49, 2.51, 2.51, 2.51, 2.51, 2.51, 2.51, 2.51]}, "next_atom_beyond_those_A": 3.56, "Voronoi_volume_A3": 11.9, "from_the_nearest_Cu_site_A": 0.0, "Bader_charge_e": -0.08, "moment_muB": -0.0}, "emptiest_Cu_site_before_it_was_emptied": {"neighbours_A": {"Cu": [2.53, 2.53, 2.53, 2.53, 2.53, 2.53, 2.53, 2.53, 2.53, 2.53, 2.53, 2.53]}, "next_atom_beyond_those_A": 3.58, "Voronoi_volume_A3": 11.4}, "nearest_atom_to_that_site_now_A": 2.48, "Ni_to_that_A": 2.53, "over_the_lowest_form_eV": {"r²SCAN": 0.09}}], "lowest_form_over_the_lowest_state_of_Ni_here_eV": {"r²SCAN": 1.14, "PBEsol": 1.24, "RPBE": 0.99}, "main_hops": [{"hop": 1, "between_forms": ["C", "C"], "atoms_that_move_A": [["Ni", 2.52]], "Ni_at_the_top": {"neighbours_A": {"Cu": [2.33, 2.33, 2.33, 2.33, 2.69, 2.7, 2.7, 2.7]}, "next_atom_beyond_those_A": 3.3, "Voronoi_volume_A3": 14.2, "Bader_charge_e": 0.02, "moment_muB": -0.0}, "top_over_its_two_ends_eV": {"r²SCAN": [1.05, 1.05]}, "top_over_the_lowest_form_eV": {"r²SCAN": 1.14}}], "lowest_route_in_any_direction": {"hops_in_a_repeat": 5, "repeat_A": 2.53, "highest_hop": 1, "migration_barrier_eV": {"r²SCAN": 1.14, "PBEsol": 1.14, "RPBE": 0.99}}}, {"defect": "Ni as an interstitial, or on a site beside an interstitial Cu atom", "not_calculated": "The learned potential put this defect's forms, and any routes that it found, over 1 eV above another's."}], "at_the_boundary": [{"defect": "Ni on a site", "searched": {"PET-MAD": {"starts": 29, "forms": 13}, "r²SCAN": {"forms": 13}}, "forms": [{"form": "A", "Ni": {"height_A": 2.29, "neighbours_A": {"Cu": [2.42, 2.42, 2.45, 2.46, 2.46, 2.47, 2.49, 2.5, 2.51, 2.52, 2.52, 2.63]}, "next_atom_beyond_those_A": 3.56, "Voronoi_volume_A3": 10.8, "from_the_nearest_Cu_site_A": 0.02, "Bader_charge_e": -0.11, "moment_muB": -0.0}, "over_the_lowest_form_eV": {"r²SCAN": 0.0}}, {"form": "B", "Ni": {"height_A": 3.82, "neighbours_A": {"Cu": [2.4, 2.44, 2.45, 2.45, 2.46, 2.46, 2.46, 2.47, 2.48, 2.52, 2.52]}, "next_atom_beyond_those_A": 3.49, "Voronoi_volume_A3": 11.1, "from_the_nearest_Cu_site_A": 0.02, "Bader_charge_e": -0.09, "moment_muB": -0.0}, "over_the_lowest_form_eV": {"r²SCAN": 0.03}}, {"form": "C", "Ni": {"height_A": 2.03, "neighbours_A": {"Cu": [2.44, 2.44, 2.48, 2.51, 2.51, 2.52, 2.52, 2.57, 2.57, 2.57, 2.58, 2.85]}, "next_atom_beyond_those_A": 3.38, "Voronoi_volume_A3": 11.5, "from_the_nearest_Cu_site_A": 0.01, "Bader_charge_e": -0.08, "moment_muB": 0.0}, "over_the_lowest_form_eV": {"r²SCAN": 0.07}}], "lowest_form_over_the_lowest_state_of_Ni_here_eV": {"r²SCAN": 0.0, "PBEsol": 0.0, "RPBE": 0.0}}, {"defect": "Ni in place of Cu, with one Cu vacancy", "searched": {"PET-MAD": {"starts": 292, "forms": 264, "paths": 276}, "r²SCAN": {"forms": 31, "paths": 17, "further_tops_looked_at": 7}}, "forms": [{"form": "A", "Ni": {"height_A": 2.31, "neighbours_A": {"Cu": [2.42, 2.42, 2.45, 2.45, 2.46, 2.47, 2.49, 2.49, 2.51, 2.54, 2.54, 2.64]}, "next_atom_beyond_those_A": 3.55, "Voronoi_volume_A3": 10.8, "from_the_nearest_Cu_site_A": 0.04, "Bader_charge_e": -0.1, "moment_muB": -0.0}, "emptiest_Cu_site_before_it_was_emptied": {"height_A": 3.82, "neighbours_A": {"Cu": [2.41, 2.45, 2.46, 2.46, 2.47, 2.47, 2.47, 2.49, 2.49, 2.53, 2.53]}, "next_atom_beyond_those_A": 3.49, "Voronoi_volume_A3": 11.2}, "nearest_atom_to_that_site_now_A": 2.3, "Ni_to_that_A": 4.31, "over_the_lowest_form_eV": {"r²SCAN": 0.0}}, {"form": "B", "Ni": {"height_A": 4.24, "neighbours_A": {"Cu": [2.43, 2.46, 2.47, 2.47, 2.48, 2.49, 2.51, 2.53, 2.53, 2.54, 2.57, 2.57]}, "next_atom_beyond_those_A": 3.52, "Voronoi_volume_A3": 11.1, "from_the_nearest_Cu_site_A": 0.02, "Bader_charge_e": -0.1, "moment_muB": -0.0}, "emptiest_Cu_site_before_it_was_emptied": {"height_A": 3.82, "neighbours_A": {"Cu": [2.41, 2.45, 2.46, 2.46, 2.47, 2.47, 2.47, 2.49, 2.49, 2.53, 2.53]}, "next_atom_beyond_those_A": 3.49, "Voronoi_volume_A3": 11.2}, "nearest_atom_to_that_site_now_A": 2.3, "Ni_to_that_A": 3.51, "over_the_lowest_form_eV": {"r²SCAN": 0.04}}, {"form": "C", "Ni": {"height_A": 0.74, "neighbours_A": {"Cu": [2.41, 2.41, 2.42, 2.42, 2.5, 2.5, 2.52, 2.52, 2.54, 2.55, 2.56, 2.87]}, "next_atom_beyond_those_A": 3.3, "Voronoi_volume_A3": 11.1, "from_the_nearest_Cu_site_A": 0.05, "Bader_charge_e": -0.09, "moment_muB": -0.0}, "emptiest_Cu_site_before_it_was_emptied": {"height_A": 3.82, "neighbours_A": {"Cu": [2.41, 2.45, 2.46, 2.46, 2.47, 2.47, 2.47, 2.49, 2.49, 2.53, 2.53]}, "next_atom_beyond_those_A": 3.49, "Voronoi_volume_A3": 11.2}, "nearest_atom_to_that_site_now_A": 2.29, "Ni_to_that_A": 4.15, "over_the_lowest_form_eV": {"r²SCAN": 0.05}}, {"form": "D", "Ni": {"height_A": 2.28, "neighbours_A": {"Cu": [2.41, 2.41, 2.42, 2.42, 2.45, 2.49, 2.49, 2.5, 2.5, 2.53, 2.57]}, "next_atom_beyond_those_A": 3.56, "Voronoi_volume_A3": 11.4, "from_the_nearest_Cu_site_A": 0.02, "Bader_charge_e": -0.1, "moment_muB": -0.0}, "emptiest_Cu_site_before_it_was_emptied": {"height_A": 1.4, "neighbours_A": {"Cu": [2.47, 2.47, 2.47, 2.48, 2.48, 2.48, 2.49, 2.49, 2.51, 2.53, 2.53]}, "next_atom_beyond_those_A": 3.36, "Voronoi_volume_A3": 11.5}, "nearest_atom_to_that_site_now_A": 2.38, "Ni_to_that_A": 2.49, "over_the_lowest_form_eV": {"r²SCAN": 0.14}}, {"form": "E", "Ni": {"height_A": 1.4, "neighbours_A": {"Cu": [2.41, 2.42, 2.44, 2.45, 2.45, 2.46, 2.47, 2.49, 2.54, 2.55]}, "next_atom_beyond_those_A": 3.15, "Voronoi_volume_A3": 12.0, "from_the_nearest_Cu_site_A": 0.11, "Bader_charge_e": -0.07, "moment_muB": 0.0}, "emptiest_Cu_site_before_it_was_emptied": {"height_A": 2.29, "neighbours_A": {"Cu": [2.43, 2.43, 2.46, 2.46, 2.48, 2.48, 2.51, 2.51, 2.52, 2.53, 2.53, 2.64]}, "next_atom_beyond_those_A": 3.57, "Voronoi_volume_A3": 11.0}, "nearest_atom_to_that_site_now_A": 2.29, "Ni_to_that_A": 2.38, "over_the_lowest_form_eV": {"r²SCAN": 0.21}}, {"form": "F", "Ni": {"height_A": 3.11, "neighbours_A": {"Cu": [2.38, 2.42, 2.44, 2.45, 2.46, 2.47, 2.47, 2.49, 2.49, 2.54]}, "next_atom_beyond_those_A": 3.33, "Voronoi_volume_A3": 12.0, "from_the_nearest_Cu_site_A": 0.03, "Bader_charge_e": -0.07, "moment_muB": 0.0}, "emptiest_Cu_site_before_it_was_emptied": {"height_A": 3.09, "neighbours_A": {"Cu": [2.41, 2.48, 2.48, 2.48, 2.49, 2.49, 2.49, 2.52, 2.52, 2.53, 2.53]}, "next_atom_beyond_those_A": 3.35, "Voronoi_volume_A3": 11.5}, "nearest_atom_to_that_site_now_A": 2.28, "Ni_to_that_A": 2.55, "over_the_lowest_form_eV": {"r²SCAN": 0.21}}], "main_hops": [{"hop": 1, "between_forms": ["one that isn't listed", "one that isn't listed"], "atoms_that_move_A": [["Cu", 2.47]], "Cu_at_the_top": {"height_A": 3.63, "neighbours_A": {"Cu": [2.26, 2.3, 2.38, 2.47, 2.51, 2.56, 2.71, 2.78], "Ni": [2.52]}, "next_atom_beyond_those_A": 3.16, "Voronoi_volume_A3": 13.3, "Bader_charge_e": 0.05, "moment_muB": 0.0}, "top_over_the_lowest_form_eV": {"r²SCAN": 0.51}}, {"hop": 2, "between_forms": ["F", "one that isn't listed"], "atoms_that_move_A": [["Cu", 2.18]], "Cu_at_the_top": {"height_A": 3.31, "neighbours_A": {"Cu": [2.28, 2.37, 2.4]}, "next_atom_beyond_those_A": 2.7, "Voronoi_volume_A3": 14.5, "Bader_charge_e": 0.15, "moment_muB": -0.0}, "top_over_the_lowest_form_eV": {"r²SCAN": 0.6}}, {"hop": 3, "between_forms": ["F", "F"], "atoms_that_move_A": [["Ni", 2.57]], "Ni_at_the_top": {"height_A": 2.94, "neighbours_A": {"Cu": [2.28, 2.37, 2.37, 2.48, 2.5, 2.51, 2.53, 2.71, 2.74]}, "next_atom_beyond_those_A": 3.2, "Voronoi_volume_A3": 13.4, "Bader_charge_e": -0.01, "moment_muB": -0.0}, "top_over_its_two_ends_eV": {"r²SCAN": [0.4, 0.4]}, "top_over_the_lowest_form_eV": {"r²SCAN": 0.61}}, {"hop": 4, "between_forms": ["one that isn't listed", "one that isn't listed"], "atoms_that_move_A": [["Ni", 2.45]], "Ni_at_the_top": {"height_A": 0.34, "neighbours_A": {"Cu": [2.41, 2.41, 2.41, 2.41, 2.58, 2.62, 2.63, 2.8, 2.81]}, "next_atom_beyond_those_A": 3.01, "Voronoi_volume_A3": 14.2, "Bader_charge_e": 0.01, "moment_muB": 0.0}, "top_over_the_lowest_form_eV": {"r²SCAN": 0.92}}, {"hop": 5, "between_forms": ["one that isn't listed", "one that isn't listed"], "atoms_that_move_A": [["Ni", 2.26]], "Ni_at_the_top": {"height_A": 1.58, "neighbours_A": {"Cu": [2.25, 2.32, 2.37, 2.4, 2.52, 2.66, 2.71, 2.73]}, "next_atom_beyond_those_A": 3.04, "Voronoi_volume_A3": 13.5, "Bader_charge_e": 0.01, "moment_muB": 0.0}, "top_over_the_lowest_form_eV": {"r²SCAN": 0.93}}, {"hop": 6, "between_forms": ["E", "D"], "atoms_that_move_A": [["Ni", 2.39]], "Ni_at_the_top": {"height_A": 1.81, "neighbours_A": {"Cu": [2.32, 2.33, 2.34, 2.35, 2.48, 2.54, 2.74]}, "next_atom_beyond_those_A": 2.93, "Voronoi_volume_A3": 13.6, "Bader_charge_e": 0.01, "moment_muB": 0.0}, "top_over_its_two_ends_eV": {"r²SCAN": [0.77, 0.83]}, "top_over_the_lowest_form_eV": {"r²SCAN": 0.97}}], "lowest_route_along_[1-10]": {"hops_in_a_repeat": 5, "repeat_A": {"[1-10]": 2.53, "[55-2]": 0.0}, "highest_hop": 3, "migration_barrier_eV": {"r²SCAN": 0.61, "PBEsol": 0.62, "RPBE": 0.54}}, "lowest_route_along_[55-2]": {"hops_in_a_repeat": 30, "repeat_A": {"[1-10]": 0.0, "[55-2]": 13.14}, "highest_hop": 6, "migration_barrier_eV": {"r²SCAN": 0.97, "PBEsol": 0.96, "RPBE": 0.85}}}, {"defect": "Ni as an interstitial, or on a site beside an interstitial Cu atom", "searched": {"PET-MAD": {"starts": 179, "forms": 53, "paths": 563}, "r²SCAN": {"forms": 27, "paths": 6, "further_tops_looked_at": 5}}, "forms": [{"form": "A", "Ni": {"height_A": 2.31, "neighbours_A": {"Cu": [2.44, 2.45, 2.46, 2.46, 2.46, 2.47, 2.49, 2.5, 2.5, 2.53, 2.53, 2.65]}, "next_atom_beyond_those_A": 3.53, "Voronoi_volume_A3": 11.0, "from_the_nearest_Cu_site_A": 0.09, "Bader_charge_e": -0.1, "moment_muB": 0.0}, "Cu_atom_farthest_off_a_site": {"height_A": 0.15, "neighbours_A": {"Cu": [2.23, 2.24, 2.27, 2.33, 2.35, 2.35, 2.4, 2.6, 2.63]}, "next_atom_beyond_those_A": 2.98, "Voronoi_volume_A3": 10.6, "from_the_nearest_Cu_site_A": 1.4}, "Ni_to_that_A": 4.64, "host_atoms_well_off_their_sites": 4, "over_the_lowest_form_eV": {"r²SCAN": 0.0}}, {"form": "B", "Ni": {"height_A": 4.22, "neighbours_A": {"Cu": [2.47, 2.47, 2.48, 2.49, 2.5, 2.51, 2.52, 2.52, 2.52, 2.56, 2.57, 2.58]}, "next_atom_beyond_those_A": 3.38, "Voronoi_volume_A3": 11.2, "from_the_nearest_Cu_site_A": 0.09, "Bader_charge_e": -0.08, "moment_muB": 0.0}, "Cu_atom_farthest_off_a_site": {"height_A": 0.16, "neighbours_A": {"Cu": [2.23, 2.24, 2.27, 2.33, 2.36, 2.36, 2.4, 2.61, 2.62]}, "next_atom_beyond_those_A": 2.99, "Voronoi_volume_A3": 10.6, "from_the_nearest_Cu_site_A": 1.4}, "Ni_to_that_A": 6.34, "host_atoms_well_off_their_sites": 4, "over_the_lowest_form_eV": {"r²SCAN": 0.02}}, {"form": "C", "Ni": {"height_A": 2.32, "neighbours_A": {"Cu": [2.33, 2.4, 2.43, 2.44, 2.47, 2.47, 2.48, 2.49, 2.61, 2.63, 2.71, 2.88]}, "next_atom_beyond_those_A": 3.18, "Voronoi_volume_A3": 11.2, "from_the_nearest_Cu_site_A": 0.55, "Bader_charge_e": -0.09, "moment_muB": 0.0}, "Cu_atom_farthest_off_a_site": {"height_A": 0.16, "neighbours_A": {"Cu": [2.23, 2.24, 2.27, 2.32, 2.35, 2.36, 2.4, 2.6, 2.62]}, "next_atom_beyond_those_A": 2.99, "Voronoi_volume_A3": 10.6, "from_the_nearest_Cu_site_A": 1.41}, "Ni_to_that_A": 4.37, "host_atoms_well_off_their_sites": 4, "over_the_lowest_form_eV": {"r²SCAN": 0.03}}, {"form": "D", "Ni": {"height_A": 2.28, "neighbours_A": {"Cu": [2.45, 2.45, 2.47, 2.47, 2.49, 2.49, 2.5, 2.51, 2.54, 2.55, 2.59]}, "next_atom_beyond_those_A": 2.96, "Voronoi_volume_A3": 11.4, "from_the_nearest_Cu_site_A": 0.42, "Bader_charge_e": -0.08, "moment_muB": -0.0}, "Cu_atom_farthest_off_a_site": {"height_A": 0.16, "neighbours_A": {"Cu": [2.23, 2.25, 2.26, 2.34, 2.34, 2.37, 2.38, 2.59, 2.62]}, "next_atom_beyond_those_A": 3.09, "Voronoi_volume_A3": 10.6, "from_the_nearest_Cu_site_A": 1.4}, "Ni_to_that_A": 5.5, "host_atoms_well_off_their_sites": 4, "over_the_lowest_form_eV": {"r²SCAN": 0.03}}, {"form": "E", "Ni": {"height_A": 1.5, "neighbours_A": {"Cu": [2.26, 2.36, 2.42, 2.44, 2.44, 2.47, 2.48, 2.52, 2.67, 2.75, 2.91, 2.95]}, "next_atom_beyond_those_A": 3.36, "Voronoi_volume_A3": 11.6, "from_the_nearest_Cu_site_A": 0.73, "Bader_charge_e": -0.08, "moment_muB": 0.0}, "Cu_atom_farthest_off_a_site": {"height_A": 0.15, "neighbours_A": {"Cu": [2.23, 2.23, 2.32, 2.34, 2.36, 2.4, 2.6, 2.62], "Ni": [2.26]}, "next_atom_beyond_those_A": 2.94, "Voronoi_volume_A3": 10.5, "from_the_nearest_Cu_site_A": 1.4}, "Ni_to_that_A": 2.26, "host_atoms_well_off_their_sites": 3, "over_the_lowest_form_eV": {"r²SCAN": 0.06}}, {"form": "F", "Ni": {"height_A": 2.04, "neighbours_A": {"Cu": [2.49, 2.5, 2.5, 2.52, 2.52, 2.55, 2.56, 2.59, 2.6, 2.61, 2.62, 2.64, 3.0]}, "next_atom_beyond_those_A": 3.56, "Voronoi_volume_A3": 11.8, "from_the_nearest_Cu_site_A": 0.06, "Bader_charge_e": -0.05, "moment_muB": 0.0}, "Cu_atom_farthest_off_a_site": {"height_A": 0.16, "neighbours_A": {"Cu": [2.23, 2.24, 2.26, 2.33, 2.36, 2.36, 2.39, 2.61, 2.63]}, "next_atom_beyond_those_A": 3.0, "Voronoi_volume_A3": 10.6, "from_the_nearest_Cu_site_A": 1.4}, "Ni_to_that_A": 4.31, "host_atoms_well_off_their_sites": 4, "over_the_lowest_form_eV": {"r²SCAN": 0.08}}, {"form": "G", "Ni": {"height_A": 0.17, "neighbours_A": {"Cu": [2.21, 2.23, 2.28, 2.3, 2.31, 2.37, 2.42, 2.59, 2.61, 2.83]}, "next_atom_beyond_those_A": 3.35, "Voronoi_volume_A3": 10.4, "from_the_nearest_Cu_site_A": 1.42, "Bader_charge_e": -0.18, "moment_muB": -0.0}, "host_atoms_well_off_their_sites": 2, "over_the_lowest_form_eV": {"r²SCAN": 0.09}}], "main_hops": [{"hop": 1, "between_forms": ["G", "G"], "atoms_that_move_A": [["Ni", 2.98]], "Ni_at_the_top": {"height_A": 0.37, "neighbours_A": {"Cu": [2.16, 2.23, 2.29, 2.41, 2.41, 2.65, 2.66]}, "next_atom_beyond_those_A": 2.78, "Voronoi_volume_A3": 11.7, "Bader_charge_e": -0.06, "moment_muB": -0.0}, "top_over_its_two_ends_eV": {"r²SCAN": [0.35, 0.35]}, "top_over_the_lowest_form_eV": {"r²SCAN": 0.43}}, {"hop": 2, "between_forms": ["C", "E"], "atoms_that_move_A": [["Ni", 2.37], ["Cu", 1.9], ["Cu", 1.84], ["Cu", 1.35], ["Cu", 0.92]], "Ni_at_the_top": {"height_A": 2.04, "neighbours_A": {"Cu": [2.17, 2.19, 2.27, 2.3, 2.34, 2.48, 2.55, 2.67]}, "next_atom_beyond_those_A": 2.83, "Voronoi_volume_A3": 10.9, "Bader_charge_e": -0.15, "moment_muB": 0.0}, "top_over_its_two_ends_eV": {"r²SCAN": [0.78, 0.75]}, "top_over_the_lowest_form_eV": {"r²SCAN": 0.81}}, {"hop": 3, "between_forms": ["D", "F"], "atoms_that_move_A": [["Cu", 2.5], ["Cu", 2.4], ["Cu", 2.37], ["Cu", 1.66], ["Cu", 0.91], ["Cu", 0.88]], "Cu_at_the_top": {"height_A": 0.12, "neighbours_A": {"Cu": [2.21, 2.28, 2.31, 2.34, 2.42, 2.47, 2.51, 2.53, 2.75]}, "next_atom_beyond_those_A": 2.97, "Voronoi_volume_A3": 11.1, "Bader_charge_e": -0.02, "moment_muB": -0.0}, "top_over_its_two_ends_eV": {"r²SCAN": [0.9, 0.86]}, "top_over_the_lowest_form_eV": {"r²SCAN": 0.93}}], "lowest_route_along_[1-10]": {"hops_in_a_repeat": 2, "repeat_A": {"[1-10]": 2.53, "[55-2]": 0.0}, "highest_hop": 1, "migration_barrier_eV": {"r²SCAN": 0.43, "PBEsol": 0.42, "RPBE": 0.38}}, "lowest_route_along_[55-2]": {"hops_in_a_repeat": 14, "repeat_A": {"[1-10]": 5.06, "[55-2]": 13.14}, "highest_hop": 3, "migration_barrier_eV": {"r²SCAN": 0.93, "PBEsol": 0.95, "RPBE": 0.81}}}], "result": {"in the perfect crystal": {"carried_in_r²SCAN_by": "Ni in place of Cu, with one Cu vacancy", "activation_energy_eV": {"r²SCAN": 2.28, "PBEsol": 2.38, "RPBE": 1.98}}, "along [1-10]": {"carried_in_r²SCAN_by": "Ni in place of Cu, with one Cu vacancy", "activation_energy_eV": {"r²SCAN": 1.45, "PBEsol": 1.56, "RPBE": 1.27}}, "along [55-2]": {"carried_in_r²SCAN_by": "Ni in place of Cu, with one Cu vacancy", "activation_energy_eV": {"r²SCAN": 1.81, "PBEsol": 1.89, "RPBE": 1.58}}, "segregation_energy_eV_negative_if_bound": {"r²SCAN": -0.02, "PBEsol": -0.02, "RPBE": -0.03}, "easiest_top_over_the_lowest_state_in_the_perfect_crystal_eV": {"r²SCAN": 1.43, "PBEsol": 1.54, "RPBE": 1.25}, "easiest_direction_less_the_perfect_crystal_eV": {"r²SCAN": -0.83, "PBEsol": -0.82, "RPBE": -0.7}, "agreement": "The methods agree on the sign. In r²SCAN, PBEsol and RPBE the activation energy is lower along the boundary. They span 0.13 eV, or 16% of the largest.", "with_the_segregation_energy_counted": {"about": "That difference plus the segregation energy is the change in the activation energy of the flux of Ni, while it's dilute and in equilibrium with the perfect crystal. A strongly bound one soon fills its sites, and then gains less.", "easiest_direction_less_the_perfect_crystal_eV": {"r²SCAN": -0.85, "PBEsol": -0.84, "RPBE": -0.73}, "agreement": "The methods agree on the sign. In r²SCAN, PBEsol and RPBE that flux has a lower activation energy along the boundary. They span 0.12 eV, or 14% of the largest."}, "log10_rates": {"about": "The common logarithm of (kT/h) exp(−E/kT), per second, with that activation energy as E. The prefactor is assumed, and entropies and correlation are left out, so it may be off by a few powers of ten.", "at_100_C": {"easiest direction": {"r²SCAN": -6.7, "PBEsol": -8.2, "RPBE": -4.3, "spread": 3.9}, "perfect crystal": {"r²SCAN": -17.9, "PBEsol": -19.3, "RPBE": -13.9, "spread": 5.4}}, "at_400_C": {"easiest direction": {"r²SCAN": 2.3, "PBEsol": 1.5, "RPBE": 3.6, "spread": 2.1}, "perfect crystal": {"r²SCAN": -3.9, "PBEsol": -4.7, "RPBE": -1.7, "spread": 3.0}}}}, "structures": {"of": "Ni in place of Cu, with one Cu vacancy, at the boundary, relaxed in r²SCAN", "cell_A": [[7.5851, 0.0, 0.0], [0.0, 13.1378, 0.0], [0.0, 0.0, 24.9664]], "boundary_at_z_A": 12.48, "symbols": "Cu Cu Cu Cu Cu Cu Cu Cu Cu Cu Cu Cu Cu Cu Cu Cu Cu Cu Cu Cu Cu Cu Cu Cu Cu Cu Cu Cu Cu Cu Cu Cu Cu Cu Cu Cu Cu Cu Cu Cu Cu Cu Cu Cu Cu Cu Cu Cu Cu Cu Cu Cu Cu Cu Cu Cu Cu Cu Cu Cu Cu Cu Cu Cu Cu Cu Cu Cu Cu Cu Cu Cu Cu Cu Cu Cu Cu Cu Cu Cu Cu Cu Cu Cu Cu Cu Cu Cu Cu Cu Cu Cu Cu Cu Cu Cu Cu Cu Cu Cu Cu Cu Cu Cu Cu Cu Cu Cu Cu Cu Cu Cu Cu Cu Cu Cu Cu Cu Cu Cu Cu Cu Cu Cu Cu Cu Cu Cu Cu Cu Cu Cu Cu Cu Cu Cu Cu Cu Cu Cu Cu Cu Cu Cu Cu Cu Cu Cu Cu Cu Cu Cu Cu Cu Cu Cu Cu Cu Cu Cu Cu Cu Cu Cu Cu Cu Cu Cu Cu Cu Cu Cu Cu Cu Cu Cu Cu Cu Cu Cu Cu Cu Cu Cu Cu Cu Cu Cu Cu Cu Cu Cu Cu Cu Cu Cu Cu Cu Cu Cu Cu Cu Cu Cu Cu Cu Cu Cu Cu Cu Cu Cu Cu Cu Ni", "lowest_form_A": [[0.0, 7.56, 0.28], [1.26, 2.94, 0.72], [0.0, 10.71, 0.96], [1.26, 5.5, 1.0], [1.26, 12.79, 1.4], [1.26, 6.22, 23.57], [1.26, 12.07, 23.96], [0.0, 4.14, 24.01], [1.26, 9.51, 24.25], [0.0, 0.99, 24.68], [2.53, 7.56, 0.28], [3.79, 2.94, 0.72], [2.53, 10.71, 0.96], [3.79, 5.5, 1.0], [3.79, 12.79, 1.4], [3.79, 6.22, 23.57], [3.79, 12.07, 23.96], [2.53, 4.14, 24.01], [3.79, 9.51, 24.25], [2.53, 0.99, 24.68], [5.06, 7.56, 0.28], [6.32, 2.94, 0.72], [5.06, 10.71, 0.96], [6.32, 5.5, 1.0], [6.32, 12.79, 1.4], [6.32, 6.22, 23.57], [6.32, 12.07, 23.96], [5.06, 4.14, 24.01], [6.32, 9.51, 24.25], [5.06, 0.99, 24.68], [1.26, 8.72, 2.03], [0.0, 1.59, 2.29], [0.0, 4.09, 2.64], [-0.0, 6.67, 3.01], [1.26, 10.97, 3.09], [1.26, 0.12, 3.82], [-0.0, 9.13, 4.18], [1.26, 2.53, 4.25], [1.26, 4.97, 4.62], [-0.0, 11.61, 5.18], [1.26, 7.32, 5.25], [-0.0, 0.88, 5.82], [1.26, 9.83, 6.25], [-0.01, 3.27, 6.25], [-0.01, 5.66, 6.68], [1.26, 12.36, 7.26], [-0.01, 8.07, 7.33], [1.25, 1.59, 7.89], [1.25, 4.04, 8.25], [-0.01, 10.56, 8.31], [1.26, 6.44, 8.67], [1.25, 8.73, 9.39], [-0.01, 13.03, 9.48], [-0.01, 2.5, 9.84], [1.25, 10.98, 10.44], [1.25, 6.91, 11.07], [1.25, 1.09, 11.46], [-0.01, 8.99, 11.52], [1.24, 3.65, 11.73], [-0.01, 12.16, 12.18], [-0.01, 5.59, 12.74], [1.25, 10.2, 13.18], [-0.02, 2.45, 13.41], [1.25, 7.64, 13.48], [1.25, 0.37, 13.86], [1.25, 4.44, 14.5], [-0.02, 11.56, 14.75], [-0.01, 9.06, 15.1], [-0.01, 6.47, 15.48], [1.25, 2.18, 15.55], [1.25, 13.02, 16.28], [-0.01, 4.01, 16.64], [1.25, 10.61, 16.7], [1.26, 8.17, 17.07], [-0.01, 1.52, 17.63], [1.26, 5.81, 17.71], [-0.01, 12.25, 18.28], [1.26, 3.29, 18.71], [-0.01, 9.86, 18.71], [-0.0, 7.48, 19.14], [1.26, 0.77, 19.72], [0.0, 5.06, 19.79], [1.26, 11.55, 20.36], [1.26, 9.11, 20.72], [-0.0, 2.57, 20.79], [1.27, 6.7, 21.14], [1.27, 4.41, 21.87], [-0.0, 0.11, 21.96], [-0.0, 10.66, 22.33], [0.0, 8.16, 22.67], [1.26, 2.15, 22.93], [3.79, 8.72, 2.03], [2.53, 1.59, 2.29], [2.53, 4.09, 2.64], [2.52, 6.67, 3.01], [3.79, 10.97, 3.09], [3.79, 0.12, 3.83], [2.52, 9.13, 4.17], [3.79, 2.54, 4.25], [3.79, 4.97, 4.62], [2.53, 11.61, 5.18], [3.78, 7.33, 5.25], [2.52, 0.9, 5.82], [3.78, 9.83, 6.24], [2.52, 3.29, 6.26], [2.54, 5.68, 6.71], [3.79, 12.37, 7.26], [2.53, 8.05, 7.33], [3.78, 1.61, 7.88], [3.78, 4.1, 8.25], [2.53, 10.54, 8.31], [3.78, 8.63, 9.36], [2.52, 13.03, 9.48], [2.52, 2.51, 9.84], [2.52, 5.01, 10.15], [3.78, 10.95, 10.44], [3.78, 6.9, 11.05], [3.78, 1.09, 11.46], [2.52, 8.98, 11.51], [3.78, 3.66, 11.74], [2.52, 12.16, 12.18], [2.52, 5.59, 12.75], [3.78, 10.2, 13.18], [2.51, 2.45, 13.41], [3.78, 7.64, 13.47], [3.78, 0.36, 13.86], [3.78, 4.44, 14.5], [2.51, 11.56, 14.75], [2.52, 9.06, 15.1], [2.52, 6.47, 15.48], [3.78, 2.18, 15.55], [3.78, 13.02, 16.28], [2.52, 4.01, 16.64], [3.78, 10.61, 16.7], [3.78, 8.17, 17.08], [2.52, 1.52, 17.63], [3.79, 5.81, 17.71], [2.52, 12.25, 18.28], [3.79, 3.29, 18.72], [2.52, 9.86, 18.71], [2.53, 7.48, 19.14], [3.78, 0.77, 19.72], [2.53, 5.06, 19.79], [3.79, 11.55, 20.36], [3.79, 9.11, 20.72], [2.53, 2.57, 20.79], [3.8, 6.7, 21.14], [3.79, 4.41, 21.88], [2.52, 0.11, 21.96], [2.53, 10.66, 22.33], [2.53, 8.16, 22.67], [3.79, 2.15, 22.93], [6.32, 8.72, 2.03], [5.06, 1.59, 2.29], [5.06, 4.09, 2.64], [5.05, 6.67, 3.01], [6.32, 10.97, 3.09], [6.32, 0.12, 3.82], [5.05, 9.13, 4.17], [6.32, 2.53, 4.25], [6.32, 4.97, 4.62], [5.05, 11.61, 5.18], [6.31, 7.32, 5.25], [5.05, 0.9, 5.82], [6.31, 9.83, 6.25], [5.05, 3.29, 6.26], [5.03, 5.68, 6.71], [6.31, 12.36, 7.26], [5.03, 8.05, 7.33], [6.31, 1.59, 7.89], [6.31, 4.04, 8.25], [5.04, 10.54, 8.31], [6.28, 6.44, 8.67], [6.3, 8.73, 9.39], [5.04, 13.03, 9.48], [5.04, 2.51, 9.84], [5.03, 5.01, 10.15], [6.31, 10.98, 10.44], [6.31, 6.91, 11.07], [6.31, 1.09, 11.46], [5.04, 8.98, 11.51], [6.31, 3.65, 11.74], [5.04, 12.16, 12.18], [5.04, 5.59, 12.75], [6.3, 10.2, 13.18], [5.04, 2.45, 13.41], [6.31, 7.64, 13.48], [6.31, 0.37, 13.86], [6.31, 4.44, 14.5], [5.04, 11.56, 14.75], [5.04, 9.06, 15.1], [5.05, 6.48, 15.48], [6.31, 2.18, 15.55], [6.3, 13.02, 16.28], [5.05, 4.01, 16.64], [6.31, 10.61, 16.7], [6.31, 8.17, 17.07], [5.04, 1.52, 17.63], [6.32, 5.81, 17.71], [5.05, 12.25, 18.28], [6.31, 3.29, 18.72], [5.05, 9.86, 18.71], [5.06, 7.48, 19.14], [6.31, 0.77, 19.72], [5.06, 5.06, 19.79], [6.32, 11.55, 20.36], [6.32, 9.11, 20.72], [5.06, 2.57, 20.79], [6.33, 6.7, 21.14], [6.32, 4.41, 21.88], [5.05, 0.11, 21.96], [5.06, 10.66, 22.33], [5.06, 8.16, 22.67], [6.32, 2.15, 22.93], [-0.02, 5.0, 10.17]], "top_of_the_easiest_route_A": [[0.0, 7.56, 0.28], [1.26, 2.94, 0.72], [0.0, 10.71, 0.96], [1.26, 5.5, 1.0], [1.26, 12.79, 1.4], [1.26, 6.22, 23.57], [1.26, 12.07, 23.96], [0.0, 4.14, 24.01], [1.26, 9.51, 24.25], [0.0, 0.99, 24.68], [2.53, 7.56, 0.28], [3.79, 2.94, 0.72], [2.53, 10.71, 0.96], [3.79, 5.5, 1.0], [3.79, 12.79, 1.4], [3.79, 6.22, 23.57], [3.79, 12.07, 23.96], [2.53, 4.14, 24.01], [3.79, 9.51, 24.25], [2.53, 0.99, 24.68], [5.06, 7.56, 0.28], [6.32, 2.94, 0.72], [5.06, 10.71, 0.96], [6.32, 5.5, 1.0], [6.32, 12.79, 1.4], [6.32, 6.22, 23.57], [6.32, 12.07, 23.96], [5.06, 4.14, 24.01], [6.32, 9.51, 24.25], [5.06, 0.99, 24.68], [1.26, 8.72, 2.03], [0.0, 1.59, 2.29], [-0.0, 4.09, 2.64], [-0.01, 6.67, 3.0], [1.26, 10.97, 3.09], [1.26, 0.13, 3.82], [-0.01, 9.14, 4.16], [1.26, 2.53, 4.25], [1.26, 4.96, 4.62], [-0.01, 11.63, 5.17], [1.24, 7.32, 5.21], [-0.01, 0.89, 5.84], [1.25, 9.86, 6.21], [-0.01, 3.28, 6.26], [-0.0, 5.68, 6.68], [1.25, 12.35, 7.27], [-0.01, 8.11, 7.33], [1.25, 1.59, 7.9], [1.25, 4.07, 8.26], [0.02, 10.47, 8.33], [1.25, 6.56, 8.69], [0.0, 12.98, 9.51], [-0.01, 2.5, 9.85], [-0.01, 5.01, 10.18], [1.29, 10.8, 10.42], [1.25, 6.97, 11.08], [1.26, 1.08, 11.46], [-0.0, 9.0, 11.51], [1.25, 3.65, 11.75], [0.0, 12.14, 12.12], [-0.01, 5.59, 12.75], [1.22, 10.23, 13.23], [-0.02, 2.42, 13.41], [1.24, 7.62, 13.54], [1.25, 0.33, 13.84], [1.25, 4.43, 14.5], [-0.03, 11.57, 14.78], [-0.02, 9.06, 15.12], [-0.01, 6.46, 15.5], [1.25, 2.17, 15.54], [1.25, 13.02, 16.29], [-0.01, 4.0, 16.64], [1.25, 10.61, 16.71], [1.26, 8.17, 17.08], [-0.01, 1.53, 17.63], [1.26, 5.8, 17.72], [-0.01, 12.25, 18.29], [1.26, 3.29, 18.72], [-0.0, 9.86, 18.72], [-0.0, 7.47, 19.15], [1.26, 0.77, 19.72], [0.0, 5.06, 19.8], [1.26, 11.55, 20.36], [1.26, 9.11, 20.73], [-0.0, 2.58, 20.79], [1.27, 6.7, 21.15], [1.27, 4.4, 21.88], [-0.0, 0.11, 21.96], [-0.0, 10.66, 22.33], [0.0, 8.16, 22.68], [1.26, 2.15, 22.93], [3.79, 8.72, 2.03], [2.53, 1.59, 2.29], [2.53, 4.08, 2.64], [2.52, 6.67, 3.0], [3.79, 10.97, 3.09], [3.8, 0.13, 3.82], [2.52, 9.13, 4.16], [3.79, 2.53, 4.25], [3.78, 4.96, 4.62], [2.53, 11.64, 5.17], [3.8, 7.32, 5.21], [2.52, 0.89, 5.84], [3.79, 9.86, 6.21], [2.52, 3.28, 6.27], [2.52, 5.68, 6.69], [3.79, 12.36, 7.27], [2.51, 8.09, 7.22], [3.78, 1.59, 7.9], [3.78, 4.07, 8.26], [2.52, 10.52, 8.26], [3.77, 6.57, 8.69], [2.52, 12.98, 9.5], [2.52, 2.51, 9.84], [2.51, 5.03, 10.18], [3.75, 10.8, 10.42], [3.78, 6.98, 11.07], [3.77, 1.08, 11.46], [2.52, 8.94, 11.79], [3.77, 3.65, 11.75], [2.52, 12.12, 12.13], [2.52, 5.61, 12.74], [3.81, 10.24, 13.23], [2.51, 2.42, 13.42], [3.8, 7.62, 13.53], [3.78, 0.33, 13.84], [3.78, 4.43, 14.5], [2.51, 11.56, 14.77], [2.52, 9.06, 15.11], [2.52, 6.46, 15.5], [3.78, 2.17, 15.54], [3.78, 13.02, 16.29], [2.52, 4.0, 16.64], [3.78, 10.61, 16.71], [3.78, 8.17, 17.08], [2.52, 1.52, 17.63], [3.79, 5.8, 17.72], [2.52, 12.25, 18.29], [3.78, 3.29, 18.72], [2.52, 9.86, 18.72], [2.53, 7.47, 19.15], [3.78, 0.77, 19.72], [2.53, 5.06, 19.8], [3.79, 11.55, 20.36], [3.79, 9.11, 20.73], [2.53, 2.58, 20.79], [3.8, 6.7, 21.15], [3.79, 4.4, 21.88], [2.52, 0.11, 21.96], [2.53, 10.66, 22.33], [2.53, 8.16, 22.68], [3.79, 2.15, 22.93], [6.32, 8.72, 2.03], [5.06, 1.59, 2.29], [5.06, 4.09, 2.64], [5.06, 6.67, 3.0], [6.32, 10.98, 3.09], [6.32, 0.14, 3.82], [5.06, 9.14, 4.16], [6.32, 2.54, 4.25], [6.31, 4.97, 4.62], [5.06, 11.63, 5.17], [6.31, 7.34, 5.25], [5.06, 0.88, 5.84], [6.31, 9.86, 6.24], [5.05, 3.28, 6.26], [5.04, 5.68, 6.68], [6.32, 12.32, 7.29], [5.04, 8.11, 7.33], [6.31, 1.56, 7.91], [6.31, 4.03, 8.26], [5.02, 10.48, 8.32], [6.3, 6.44, 8.65], [6.3, 8.7, 9.4], [5.03, 12.98, 9.5], [5.04, 2.5, 9.85], [5.03, 5.02, 10.18], [6.31, 10.95, 10.42], [6.31, 6.93, 11.09], [6.31, 1.08, 11.45], [5.04, 8.99, 11.52], [6.3, 3.64, 11.75], [5.03, 12.14, 12.12], [5.04, 5.6, 12.75], [6.31, 10.21, 13.18], [5.04, 2.42, 13.41], [6.31, 7.64, 13.49], [6.31, 0.34, 13.83], [6.31, 4.43, 14.49], [5.05, 11.57, 14.78], [5.05, 9.06, 15.12], [5.05, 6.46, 15.5], [6.31, 2.17, 15.54], [6.3, 13.03, 16.29], [5.04, 4.0, 16.64], [6.31, 10.61, 16.72], [6.31, 8.17, 17.09], [5.04, 1.53, 17.63], [6.32, 5.8, 17.72], [5.04, 12.25, 18.29], [6.31, 3.29, 18.72], [5.05, 9.86, 18.72], [5.05, 7.47, 19.15], [6.31, 0.77, 19.72], [5.06, 5.06, 19.8], [6.32, 11.55, 20.36], [6.32, 9.11, 20.73], [5.05, 2.58, 20.79], [6.32, 6.7, 21.15], [6.32, 4.4, 21.88], [5.05, 0.11, 21.96], [5.06, 10.66, 22.33], [5.06, 8.16, 22.68], [6.32, 2.15, 22.93], [2.48, 8.53, 9.54]]}, "notes_on_the_results": {"doubts": ["For Ni as an interstitial, or on a site beside an interstitial Cu atom, at the boundary: in this narrow cell it can travel through its periodic image, by a closed row of displaced atoms or by leaving a part of itself behind, which is no lone defect's route. Such forms, and the hops whose proposed paths do so, were set aside. ", "For Ni as an interstitial, or on a site beside an interstitial Cu atom, at the boundary: its highest hop along [55-2] moves 6 atoms at once, by 10.7 Å in all, in a cell only 7.6 Å wide, so its barrier may depend on that width."]}, "run_times": ["search for forms and paths on the learned potential PET-MAD, 22 runs (107 to 217 atoms): 1 to 5,309 s each on 8 vCPUs (AMD EPYC, AMD EPYC 9755).", "search for forms and paths on the learned potential PET-MAD, 3 runs (215 to 217 atoms): 2,310 to 12,095 s each on 16 vCPUs (AMD EPYC 9755, Intel Xeon Platinum 8488C).", "force constants on the learned potential PET-MAD, from which DFT's optimiser starts, 61 runs (215 to 217 atoms): 70 to 335 s each on 8 vCPUs (AMD EPYC 9755).", "r²SCAN relaxations of forms, paths and saddles in the DFT code, 64 runs (215 to 217 atoms): 20 to 233 s each on one H100.", "r²SCAN single point, with a search for lower electronic states, in the DFT code, 26 runs (215 to 217 atoms): 49 to 80 s each on one H100.", "PBEsol stresses of the perfect crystal, for its lattice, in the DFT code (1 atoms): 4 s on 16 vCPUs (AMD EPYC).", "PBEsol single point, with a search for lower electronic states, in the DFT code, 12 runs (215 to 217 atoms): 31 to 51 s each on one H100.", "RPBE stresses of the perfect crystal, for its lattice, in the DFT code (1 atoms): 5 s on 16 vCPUs (AMD EPYC).", "RPBE single point, with a search for lower electronic states, in the DFT code, 12 runs (215 to 217 atoms): 33 to 39 s each on one H100.", "PBEsol single point, with a search for lower electronic states, in the DFT code, 5 runs (107 to 216 atoms): 20 to 29 s each on one H200.", "RPBE single point, with a search for lower electronic states, in the DFT code, 5 runs (107 to 216 atoms): 22 to 28 s each on one H200.", "r²SCAN relaxations of forms, paths and saddles in the DFT code, 8 runs (107 to 108 atoms): 525 to 1,811 s each on 8 vCPUs (AMD EPYC, Intel Xeon).", "r²SCAN single point, with a search for lower electronic states, in the DFT code, 5 runs (107 to 108 atoms): 26 to 34 s each on one H200.", "r²SCAN single point, with a search for lower electronic states, in the DFT code (108 atoms): 338 s on 16 vCPUs (AMD EPYC).", "PBEsol single point, with a search for lower electronic states, in the DFT code (108 atoms): 311 s on 8 vCPUs (AMD EPYC).", "RPBE single point, with a search for lower electronic states, in the DFT code (108 atoms): 339 s on 8 vCPUs (AMD EPYC)."]}